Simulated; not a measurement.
{"formula": "Ca2AgIn5", "space_group": "Cmcm", "property": "relaxed structure and formation energy", "method": {"name": "r²SCAN", "program": "dft", "known_error": "On alloys and other crystals with few anions or none in our tests, it missed measured formation enthalpies by 0.05 eV per atom and volumes by 1.5% on average. Its competing phases and elements may have used any of our builds. Put on one zero, their energies agreed within 0.13 meV per atom in nine of ten, but about one magnetic run in fifty ended in another state."}, "notes": ["The hull is built from a list of measured and predicted phases of these elements, in the same method. Most of those were relaxed by a learned potential and then loosely by DFT, which in a few left the potential's cell as it was.", "In our tests the cohesive energies of 22 transition metals missed by 0.4 eV per atom on average, and a compound carries its elements' errors in proportion.", "The states at the Fermi level are averaged over about 0.1 eV.", "A label such as Ca1 counts that element's sites, in the structure's order.", "The formation energy is relative to fcc Ca, fcc Ag and tetragonal In.", "Our list of phases has no other structure of this formula, so none was compared."], "values": {"formation_energy_eV_per_atom": -0.368, "energy_above_hull_meV_per_atom": 94, "cohesive_energy_eV_per_atom": 2.75, "band_gap_eV": 0.0, "states_at_fermi_level_per_eV_per_atom": 0.36, "unenhanced_sommerfeld_coefficient_mJ_per_K2_per_mol_of_atoms": 0.84, "density_g_per_cm3": 5.96, "volume_Å3_per_atom": 26.55, "magnetic_order": "none", "dimensions_of_bonding": 3, "is_polar": false, "nearest_neighbours_Å": {"Ag–In": 2.69, "In–In": 2.92, "Ca–In": 3.29}, "neighbours": {"Ca1": "10 In (4 at 3.41, 2 at 3.77 and 4 at 3.88 Å) and 4 Ag at 3.53 Å", "Ca2": "11 In at 3.29 to 3.84 Å and 2 Ag at 3.45 Å", "Ag": "3 In (1 at 2.69 and 2 at 2.72 Å) and 6 Ca (2 at 3.45 and 4 at 3.53 Å)", "In1": "1 Ag at 2.69 Å, 6 In (2 at 3.01 and 4 at 3.27 Å) and 5 Ca (1 at 3.84 and 4 at 3.88 Å) [distorted cuboctahedron]", "In2": "8 In at 2.92 to 3.63 Å and 4 Ca (2 at 3.42, 1 at 3.60 and 1 at 3.77 Å) [distorted cuboctahedron]", "In3": "1 Ag at 2.72 Å, 4 In (2 at 2.92, 1 at 3.01 and 1 at 3.06 Å) and 4 Ca (2 at 3.29 and 2 at 3.41 Å)"}, "lowest_mixture_of_other_formulas": [{"formula": "CaIn2", "space_group": "P6_3/mmc", "share_of_atoms": 0.703, "formation_energy_eV_per_atom": -0.594, "structure_is_from": "the Materials Project"}, {"formula": "CaAg6In6", "space_group": "Immm", "share_of_atoms": 0.203, "formation_energy_eV_per_atom": -0.192, "structure_is_from": "Alexandria"}, {"formula": "AgIn2", "space_group": "Fm-3m", "share_of_atoms": 0.094, "formation_energy_eV_per_atom": -0.066, "structure_is_by_analogy": true}], "energy_above_that_mixture_meV_per_atom": 94}, "structure": {"cell": {"a": 4.579, "b": 18.208, "c": 10.193}, "sites": [["Ca", "4a", 0, 0, 0], ["Ca", "4c", 0, 0.1886, 0.25], ["Ag", "4c", 0, 0.547, 0.25], ["In", "4c", 0, 0.3995, 0.25], ["In", "8f", 0, 0.1987, 0.6031], ["In", "8f", 0, 0.3625, 0.5375]], "relaxed_in": "r²SCAN", "before_relaxation": {"source": "a guess, made by putting other elements into a known structure and scaling its cell", "space_group": "Cmcm", "cell": {"a": 4.777, "b": 17.984, "c": 9.877}, "sites": [["Ca", "4a", 0, 0, 0], ["Ca", "4c", 0, 0.2018, 0.25], ["Ag", "4c", 0, 0.5569, 0.25], ["In", "4c", 0, 0.4088, 0.25], ["In", "8f", 0, 0.19, 0.6047], ["In", "8f", 0, 0.355, 0.5289]]}}, "notes_on_the_results": {"notes": ["DFT reaches this structure both by itself and after a learned potential has taken the relaxation's first steps. No distortion of lower symmetry was looked for, except any that an order of spins or orbitals brings, so the crystal may be unstable against one.", "The AgIn₂ in the mixture lies 19 meV per atom below a measured form, which is in space group I4/mcm (COD 1509415).", "No lower state came from starting with parallel or opposed spins."]}, "run_times": {"relaxation_and_ground_state": ["The learned potential PET-MAD, first guess at the structure, which DFT may not use (16 atoms): 11 s on 4 vCPUs (Intel Xeon).", "r²SCAN single point, 3 runs (16 atoms): from 12 s (80 k-points, light settings) to 19 s (24 k-points, spin-polarised) on 4 vCPUs (AMD EPYC), summing to 49 s.", "r²SCAN single point, 8 runs: from 11 s (16 atoms, 80 k-points, spin-polarised, light settings) to 42 s (32 atoms, 40 k-points, spin-polarised, light settings) on 16 vCPUs, summing to 2.8 min.", "r²SCAN relaxation, 3 runs (16 atoms): from 12 s (40 k-points, 5 steps) to 40 s (120 k-points, 5 steps) on 16 vCPUs, summing to 83 s.", "r²SCAN single point with band energies (16 atoms, 120 k-points, bands at 118 k-points): 32 s on 16 vCPUs (Intel Xeon).", "Together these used 80 vCPU-minutes."]}}